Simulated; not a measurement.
{"material": "amorphous Ta₀.₉Ga₀.₁O₂.₄ on GaN", "family": "amorphous insulators on GaN and silicon carbide", "design": {"channel": "GaN", "host": "Ta", "guest": "Ga", "share": 0.1, "nitrogen": 0}, "what": "one periodic stack of amorphous Ta₀.₉Ga₀.₁O₂.₄ and GaN(0001), with two interfaces", "formula": "Ga123Ta27H18N120O81", "method": "Quenched from the melt with the learned potential PET-MAD, and partly relaxed in r²SCAN with the channel's inner planes held. The barriers use this stack's line-up, HSE06 edges for the channel, and dielectric-dependent PBE0 edges for the vibrating glass. The channel is two mirrored halves, whose backs are capped with hydrogen and face each other across a gap.", "check_against_measurements": {"summary": "Barriers for holes were compared with 18 photoemission values from three groups, mostly of simple oxides on GaN. A change of insulator within one group's values was 0.63 eV off, against 1.03 eV for predicting no change, but among the metal oxides alone it was hardly better than predicting no change. Barriers for electrons failed the same check (1.6 eV off, no better than no change), and oxynitrides, the interface's own dipole and the other properties are unchecked.", "properties": {"barrier for holes": {"bar": "missed, with an error in a change of 0.63 eV, where 0.5 was allowed and predicting no change gives 1.03", "least_change_taken_as_resolved": "0.65 eV"}}, "failed": {"barrier for electrons": "an error in a change of 1.63 eV, against a bar of 0.50 and 1.60 for predicting no change"}}, "known_limit": "Against 12 measured cases on GaN and SiC, ten of this method's conduction edges were within about 0.8 eV, as often high as low. MgO's was about 3 eV too low, and that of an oxide of Al and Ti 1.5 eV too high. So a change in the barrier for electrons between insulators was no better than predicting none.", "caveats": ["By our own rule, a cell is partly crystallised if its cations' strongest Bragg peak is over half a perfect crystal's. Glassy ones have 0.15 to 0.4 of it, and some lie between.", "The hybrid's gaps of these glasses can miss those of real films by about 2 eV either way. Silica's is 9.9 eV against a measured 8.9 (Afanas'ev and Stesmans, 2000), and MgO's barriers on GaN are 2.3 eV for holes and 0.1 for electrons, against a measured 1.2 and 2.8 (Supardan and colleagues, 2019)."], "against_photoemission": "This very pair wasn't compared. In the check's Ta₂O₅ on GaN, the insulator's conduction edge over the channel's valence edge is 0.78 eV above one group's measured value, and the barrier for holes is 0.44 eV above one group's measured value. This design may miss by another amount.", "quench_ps": 13.8, "partly_crystallised": false, "strongest_bragg_peak_of_the_cations": 0.296, "barriers_ev": {"electrons": 0.995, "holes": 1.508}, "r2scan_gap_at_one_k_point_ev": 2.392, "largest_force_left_ev_angstrom": 0.076, "structure_from_learned_potential": {"lattice_angstrom": [[9.567, 5.524, 0.0], [-9.567, 5.524, 0.0], [0.0, 0.0, 46.33]], "sites_fractional": [["Ga", 0.9999, 0.5019, 0.6069], ["Ga", 0.1679, 0.8353, 0.6034], ["Ga", 0.0032, 0.0017, 0.6066], ["Ga", 0.17, 0.3366, 0.605], ["Ga", 0.3319, 0.6683, 0.6044], ["Ga", 0.3375, 0.1689, 0.607], ["Ga", 0.5008, 0.503, 0.6053], ["Ga", 0.6708, 0.8371, 0.6036], ["Ga", 0.4989, 0.9979, 0.6049], ["Ga", 0.6688, 0.3338, 0.6036], ["Ga", 0.8349, 0.668, 0.6053], ["Ga", 0.8384, 0.1679, 0.6056], ["N", 0.1657, 0.666, 0.5913], ["N", 0.3351, 0.0024, 0.5911], ["N", 0.1713, 0.1687, 0.5922], ["N", 0.3343, 0.5031, 0.5915], ["N", 0.5006, 0.8334, 0.5912], ["N", 0.5018, 0.3374, 0.5919], ["N", 0.669, 0.6682, 0.5916], ["N", 0.8374, 0.001, 0.5913], ["N", 0.6689, 0.1636, 0.5917], ["N", 0.8346, 0.5014, 0.5915], ["N", 0.0008, 0.8355, 0.5918], ["N", 0.0029, 0.3381, 0.5919], ["Ga", 0.1661, 0.6658, 0.5494], ["Ga", 0.3338, 0.0009, 0.5494], ["Ga", 0.1676, 0.1666, 0.5501], ["Ga", 0.3333, 0.5002, 0.5495], ["Ga", 0.4999, 0.8335, 0.5492], ["Ga", 0.4996, 0.3337, 0.5498], ["Ga", 0.6671, 0.6665, 0.5495], ["Ga", 0.8345, 0.0005, 0.5495], ["Ga", 0.6672, 0.1657, 0.5496], ["Ga", 0.8341, 0.5004, 0.5496], ["Ga", 0.9998, 0.834, 0.5496], ["Ga", 0.0004, 0.3344, 0.5499], ["N", 0.0, 0.5, 0.5357], ["N", 0.1667, 0.8333, 0.5357], ["N", 0.0, 0.0, 0.5357], ["N", 0.1667, 0.3333, 0.5357], ["N", 0.3333, 0.6667, 0.5357], ["N", 0.3333, 0.1667, 0.5357], ["N", 0.5, 0.5, 0.5357], ["N", 0.6667, 0.8333, 0.5357], ["N", 0.5, 0.0, 0.5357], ["N", 0.6667, 0.3333, 0.5357], ["N", 0.8333, 0.6667, 0.5357], ["N", 0.8333, 0.1667, 0.5357], ["Ga", 0.0, 0.5, 0.4935], ["Ga", 0.1667, 0.8333, 0.4935], ["Ga", 0.0, 0.0, 0.4935], ["Ga", 0.1667, 0.3333, 0.4935], ["Ga", 0.3333, 0.6667, 0.4935], ["Ga", 0.3333, 0.1667, 0.4935], ["Ga", 0.5, 0.5, 0.4935], ["Ga", 0.6667, 0.8333, 0.4935], ["Ga", 0.5, 0.0, 0.4935], ["Ga", 0.6667, 0.3333, 0.4935], ["Ga", 0.8333, 0.6667, 0.4935], ["Ga", 0.8333, 0.1667, 0.4935], ["N", 0.1667, 0.6667, 0.4797], ["N", 0.3333, 1.0, 0.4797], ["N", 0.1667, 0.1667, 0.4797], ["N", 0.3333, 0.5, 0.4797], ["N", 0.5, 0.8333, 0.4797], ["N", 0.5, 0.3333, 0.4797], ["N", 0.6667, 0.6667, 0.4797], ["N", 0.8333, 1.0, 0.4797], ["N", 0.6667, 0.1667, 0.4797], ["N", 0.8333, 0.5, 0.4797], ["N", 0.0, 0.8333, 0.4797], ["N", 1.0, 0.3333, 0.4797], ["Ga", 0.1667, 0.6667, 0.4374], ["Ga", 0.3333, 1.0, 0.4374], ["Ga", 0.1667, 0.1667, 0.4374], ["Ga", 0.3333, 0.5, 0.4374], ["Ga", 0.5, 0.8333, 0.4374], ["Ga", 0.5, 0.3333, 0.4374], ["Ga", 0.6667, 0.6667, 0.4374], ["Ga", 0.8333, 1.0, 0.4374], ["Ga", 0.6667, 0.1667, 0.4374], ["Ga", 0.8333, 0.5, 0.4374], ["Ga", 0.0, 0.8333, 0.4374], ["Ga", 1.0, 0.3333, 0.4374], ["N", 0.0, 0.5, 0.4236], ["N", 0.1667, 0.8333, 0.4236], ["N", 0.0, 0.0, 0.4236], ["N", 0.1667, 0.3333, 0.4236], ["N", 0.3333, 0.6667, 0.4236], ["N", 0.3333, 0.1667, 0.4236], ["N", 0.5, 0.5, 0.4236], ["N", 0.6667, 0.8333, 0.4236], ["N", 0.5, 0.0, 0.4236], ["N", 0.6667, 0.3333, 0.4236], ["N", 0.8333, 0.6667, 0.4236], ["N", 0.8333, 0.1667, 0.4236], ["Ga", 0.0, 0.5, 0.3814], ["Ga", 0.1667, 0.8333, 0.3814], ["Ga", 0.0, 0.0, 0.3814], ["Ga", 0.1667, 0.3333, 0.3814], ["Ga", 0.3333, 0.6667, 0.3814], ["Ga", 0.3333, 0.1667, 0.3814], ["Ga", 0.5, 0.5, 0.3814], ["Ga", 0.6667, 0.8333, 0.3814], ["Ga", 0.5, 0.0, 0.3814], ["Ga", 0.6667, 0.3333, 0.3814], ["Ga", 0.8333, 0.6667, 0.3814], ["Ga", 0.8333, 0.1667, 0.3814], ["N", 0.1667, 0.6667, 0.3676], ["N", 0.3333, 1.0, 0.3676], ["N", 0.1667, 0.1667, 0.3676], ["N", 0.3333, 0.5, 0.3676], ["N", 0.5, 0.8333, 0.3676], ["N", 0.5, 0.3333, 0.3676], ["N", 0.6667, 0.6667, 0.3676], ["N", 0.8333, 1.0, 0.3676], ["N", 0.6667, 0.1667, 0.3676], ["N", 0.8333, 0.5, 0.3676], ["N", 0.0, 0.8333, 0.3676], ["N", 1.0, 0.3333, 0.3676], ["H", 0.3333, 1.0, 0.3455], ["H", 0.1667, 0.1667, 0.3455], ["H", 0.3333, 0.5, 0.3455], ["H", 0.5, 0.8333, 0.3455], ["H", 0.6667, 0.6667, 0.3455], ["H", 0.6667, 0.1667, 0.3455], ["H", 0.8333, 0.5, 0.3455], ["H", 0.0, 0.8333, 0.3455], ["H", 1.0, 0.3333, 0.3455], ["Ga", 0.0018, 0.5018, 0.0005], ["Ga", 0.1584, 0.8279, 0.9996], ["Ga", 0.9936, 0.0002, 0.0004], ["Ga", 0.1661, 0.3323, 0.0005], ["Ga", 0.3341, 0.6662, 0.002], ["Ga", 0.332, 0.1669, 0.0008], ["Ga", 0.4977, 0.4997, 0.9992], ["Ga", 0.6625, 0.8367, 0.9993], ["Ga", 0.4946, 0.9975, 0.9986], ["Ga", 0.6635, 0.3335, 0.0008], ["Ga", 0.8276, 0.6684, 0.0006], ["Ga", 0.8315, 0.1689, 0.001], ["N", 0.1674, 0.6675, 0.0144], ["N", 0.3268, 0.9962, 0.0127], ["N", 0.1625, 0.1644, 0.0139], ["N", 0.3312, 0.4977, 0.0142], ["N", 0.4984, 0.8357, 0.0146], ["N", 0.4981, 0.3336, 0.0147], ["N", 0.6601, 0.6693, 0.0139], ["N", 0.8281, 0.0009, 0.0147], ["N", 0.6615, 0.1651, 0.013], ["N", 0.834, 0.5021, 0.0135], ["N", 0.9953, 0.8341, 0.0137], ["N", 0.9999, 0.3343, 0.0141], ["Ga", 0.167, 0.667, 0.0562], ["Ga", 0.3327, 0.9992, 0.0554], ["Ga", 0.166, 0.1663, 0.056], ["Ga", 0.3336, 0.4995, 0.0561], ["Ga", 0.5008, 0.8343, 0.0561], ["Ga", 0.4999, 0.3338, 0.0562], ["Ga", 0.6653, 0.6673, 0.0558], ["Ga", 0.8323, 0.9996, 0.0562], ["Ga", 0.6656, 0.166, 0.0556], ["Ga", 0.8337, 0.5004, 0.0558], ["Ga", 0.9995, 0.8336, 0.0558], ["Ga", 0.0004, 0.3335, 0.0561], ["N", 0.0, 0.5, 0.0699], ["N", 0.1667, 0.8333, 0.0699], ["N", 0.0, 0.0, 0.0699], ["N", 0.1667, 0.3333, 0.0699], ["N", 0.3333, 0.6667, 0.0699], ["N", 0.3333, 0.1667, 0.0699], ["N", 0.5, 0.5, 0.0699], ["N", 0.6667, 0.8333, 0.0699], ["N", 0.5, 0.0, 0.0699], ["N", 0.6667, 0.3333, 0.0699], ["N", 0.8333, 0.6667, 0.0699], ["N", 0.8333, 0.1667, 0.0699], ["Ga", 0.0, 0.5, 0.1121], ["Ga", 0.1667, 0.8333, 0.1121], ["Ga", 0.0, 0.0, 0.1121], ["Ga", 0.1667, 0.3333, 0.1121], ["Ga", 0.3333, 0.6667, 0.1121], ["Ga", 0.3333, 0.1667, 0.1121], ["Ga", 0.5, 0.5, 0.1121], ["Ga", 0.6667, 0.8333, 0.1121], ["Ga", 0.5, 0.0, 0.1121], ["Ga", 0.6667, 0.3333, 0.1121], ["Ga", 0.8333, 0.6667, 0.1121], ["Ga", 0.8333, 0.1667, 0.1121], ["N", 0.1667, 0.6667, 0.1259], ["N", 0.3333, 1.0, 0.1259], ["N", 0.1667, 0.1667, 0.1259], ["N", 0.3333, 0.5, 0.1259], ["N", 0.5, 0.8333, 0.1259], ["N", 0.5, 0.3333, 0.1259], ["N", 0.6667, 0.6667, 0.1259], ["N", 0.8333, 1.0, 0.1259], ["N", 0.6667, 0.1667, 0.1259], ["N", 0.8333, 0.5, 0.1259], ["N", 0.0, 0.8333, 0.1259], ["N", 1.0, 0.3333, 0.1259], ["Ga", 0.1667, 0.6667, 0.1682], ["Ga", 0.3333, 1.0, 0.1682], ["Ga", 0.1667, 0.1667, 0.1682], ["Ga", 0.3333, 0.5, 0.1682], ["Ga", 0.5, 0.8333, 0.1682], ["Ga", 0.5, 0.3333, 0.1682], ["Ga", 0.6667, 0.6667, 0.1682], ["Ga", 0.8333, 1.0, 0.1682], ["Ga", 0.6667, 0.1667, 0.1682], ["Ga", 0.8333, 0.5, 0.1682], ["Ga", 0.0, 0.8333, 0.1682], ["Ga", 1.0, 0.3333, 0.1682], ["N", 0.0, 0.5, 0.182], ["N", 0.1667, 0.8333, 0.182], ["N", 0.0, 0.0, 0.182], ["N", 0.1667, 0.3333, 0.182], ["N", 0.3333, 0.6667, 0.182], ["N", 0.3333, 0.1667, 0.182], ["N", 0.5, 0.5, 0.182], ["N", 0.6667, 0.8333, 0.182], ["N", 0.5, 0.0, 0.182], ["N", 0.6667, 0.3333, 0.182], ["N", 0.8333, 0.6667, 0.182], ["N", 0.8333, 0.1667, 0.182], ["Ga", 0.0, 0.5, 0.2242], ["Ga", 0.1667, 0.8333, 0.2242], ["Ga", 0.0, 0.0, 0.2242], ["Ga", 0.1667, 0.3333, 0.2242], ["Ga", 0.3333, 0.6667, 0.2242], ["Ga", 0.3333, 0.1667, 0.2242], ["Ga", 0.5, 0.5, 0.2242], ["Ga", 0.6667, 0.8333, 0.2242], ["Ga", 0.5, 0.0, 0.2242], ["Ga", 0.6667, 0.3333, 0.2242], ["Ga", 0.8333, 0.6667, 0.2242], ["Ga", 0.8333, 0.1667, 0.2242], ["N", 0.1667, 0.6667, 0.238], ["N", 0.3333, 1.0, 0.238], ["N", 0.1667, 0.1667, 0.238], ["N", 0.3333, 0.5, 0.238], ["N", 0.5, 0.8333, 0.238], ["N", 0.5, 0.3333, 0.238], ["N", 0.6667, 0.6667, 0.238], ["N", 0.8333, 1.0, 0.238], ["N", 0.6667, 0.1667, 0.238], ["N", 0.8333, 0.5, 0.238], ["N", 0.0, 0.8333, 0.238], ["N", 1.0, 0.3333, 0.238], ["H", 0.3333, 1.0, 0.2601], ["H", 0.1667, 0.1667, 0.2601], ["H", 0.3333, 0.5, 0.2601], ["H", 0.5, 0.8333, 0.2601], ["H", 0.6667, 0.6667, 0.2601], ["H", 0.6667, 0.1667, 0.2601], ["H", 0.8333, 0.5, 0.2601], ["H", 0.0, 0.8333, 0.2601], ["H", 1.0, 0.3333, 0.2601], ["O", 0.7064, 0.6489, 0.9019], ["Ta", 0.0314, 0.4407, 0.8679], ["O", 0.4913, 0.5368, 0.6443], ["O", 0.7456, 0.2988, 0.7396], ["O", 0.8861, 0.9425, 0.9057], ["O", 0.1636, 0.4527, 0.7818], ["O", 0.6612, 0.35, 0.9614], ["O", 0.9388, 0.7362, 0.7051], ["O", 0.6673, 0.3024, 0.6424], ["O", 0.5099, 0.399, 0.9122], ["O", 0.2214, 0.9322, 0.846], ["Ta", 0.054, 0.7523, 0.7354], ["O", 0.9905, 0.3759, 0.8257], ["O", 0.0329, 0.5003, 0.9609], ["O", 0.4428, 0.7929, 0.693], ["Ta", 0.2959, 0.1116, 0.7125], ["O", 0.1788, 0.8228, 0.6428], ["O", 0.1766, 0.1576, 0.6958], ["O", 0.9915, 0.5221, 0.6463], ["Ta", 0.0049, 0.2701, 0.7908], ["O", 0.5106, 0.7311, 0.9075], ["O", 0.345, 0.692, 0.6455], ["O", 0.6626, 0.7498, 0.7538], ["Ta", 0.0631, 0.6522, 0.9303], ["O", 0.7846, 0.4709, 0.6925], ["O", 0.061, 0.1441, 0.8032], ["Ta", 0.2961, 0.8169, 0.6705], ["Ta", 0.8011, 0.1823, 0.7207], ["O", 0.6482, 0.1379, 0.8481], ["O", 0.491, 0.4774, 0.9598], ["Ta", 0.5161, 0.6931, 0.6638], ["O", 0.4548, 0.873, 0.8584], ["Ta", 0.7736, 0.302, 0.8257], ["Ta", 0.8603, 0.6721, 0.8068], ["O", 0.6744, 0.6411, 0.8038], ["Ta", 0.4436, 0.8167, 0.9362], ["O", 0.8548, 0.1862, 0.961], ["O", 0.9225, 0.6929, 0.7652], ["O", 0.1091, 0.3284, 0.8709], ["Ta", 0.0465, 0.1362, 0.8826], ["O", 0.4693, 0.9676, 0.9593], ["Ta", 0.5352, 0.5724, 0.7686], ["O", 0.6599, 0.9975, 0.9085], ["Ta", 0.6729, 0.999, 0.8676], ["O", 0.3948, 0.5775, 0.7458], ["O", 0.0579, 0.481, 0.9091], ["Ta", 0.1337, 0.0392, 0.8264], ["O", 0.841, 0.3838, 0.8649], ["O", 0.6079, 0.2817, 0.8043], ["O", 0.4783, 0.9859, 0.6456], ["Ga", 0.657, 0.3798, 0.7215], ["O", 0.2652, 0.7591, 0.9192], ["O", 0.1366, 0.7022, 0.6936], ["O", 0.6607, 0.8794, 0.9592], ["O", 0.5939, 0.451, 0.7512], ["Ta", 0.5319, 0.1662, 0.665], ["Ta", 0.4932, 0.5626, 0.8955], ["O", 0.8503, 0.6861, 0.8489], ["O", 0.1892, 0.1734, 0.9113], ["Ta", 0.0355, 0.1812, 0.6645], ["O", 0.9495, 0.996, 0.9618], ["O", 0.0081, 0.8611, 0.8082], ["O", 0.3048, 0.1103, 0.8041], ["O", 0.3467, 0.992, 0.6908], ["O", 0.8052, 0.1914, 0.7995], ["O", 0.658, 0.8341, 0.6438], ["Ta", 0.8267, 0.0183, 0.9384], ["O", 0.1509, 0.6591, 0.7501], ["O", 0.4186, 0.4038, 0.7944], ["O", 0.8657, 0.1068, 0.8639], ["Ta", 0.6857, 0.4972, 0.9388], ["O", 0.7751, 0.652, 0.9626], ["O", 0.0231, 0.7662, 0.9015], ["O", 0.8452, 0.6688, 0.6451], ["O", 0.1516, 0.6328, 0.8589], ["Ga", 0.5637, 0.6891, 0.8295], ["O", 0.376, 0.1941, 0.7485], ["O", 0.3721, 0.6778, 0.963], ["O", 0.9628, 0.1938, 0.9158], ["Ta", 0.8832, 0.7834, 0.8842], ["O", 0.9577, 0.2306, 0.6974], ["Ta", 0.3211, 0.3138, 0.9365], ["O", 0.9927, 0.9551, 0.86], ["O", 0.6776, 0.8443, 0.8495], ["O", 0.67, 0.1551, 0.6906], ["O", 0.3818, 0.1718, 0.6452], ["O", 0.7031, 0.9854, 0.7267], ["Ta", 0.5568, 0.8019, 0.728], ["O", 0.1746, 0.3317, 0.645], ["O", 0.4735, 0.5514, 0.856], ["O", 0.1721, 0.9447, 0.7355], ["Ta", 0.2871, 0.646, 0.7729], ["O", 0.0946, 0.7644, 0.9621], ["O", 0.198, 0.1783, 0.8544], ["Ta", 0.4492, 0.2604, 0.7857], ["O", 0.327, 0.187, 0.9619], ["O", 0.3161, 0.4596, 0.911], ["Ga", 0.0236, 0.3459, 0.9411], ["O", 0.175, 0.3348, 0.9595], ["O", 0.8588, 0.5322, 0.9237], ["Ta", 0.2807, 0.8063, 0.8432], ["O", 0.8862, 0.1684, 0.6432], ["O", 0.0205, 0.0223, 0.6461], ["O", 0.9406, 0.2205, 0.7535], ["O", 0.591, 0.6854, 0.6995], ["O", 0.4939, 0.2583, 0.6996], ["O", 0.4525, 0.659, 0.7979], ["Ta", 0.9287, 0.6115, 0.6719], ["O", 0.2719, 0.7536, 0.8046], ["O", 0.8514, 0.5015, 0.8108], ["O", 0.4321, 0.8185, 0.7529]]}, "structure_after_r2scan": {"lattice_angstrom": [[9.567, 5.524, 0.0], [-9.567, 5.524, 0.0], [0.0, 0.0, 46.33]], "sites_fractional": [["Ga", 0.0003, 0.5006, 0.6069], ["Ga", 0.1683, 0.8341, 0.6037], ["Ga", 0.0034, 0.0008, 0.6066], ["Ga", 0.1698, 0.3349, 0.605], ["Ga", 0.332, 0.667, 0.6043], ["Ga", 0.3383, 0.1676, 0.6071], ["Ga", 0.5007, 0.5014, 0.6052], ["Ga", 0.6707, 0.8355, 0.6038], ["Ga", 0.4991, 0.9966, 0.605], ["Ga", 0.6692, 0.3326, 0.604], ["Ga", 0.8348, 0.6661, 0.6055], ["Ga", 0.8387, 0.1668, 0.6057], ["N", 0.1661, 0.6652, 0.5913], ["N", 0.3354, 0.0009, 0.5912], ["N", 0.1719, 0.1676, 0.5923], ["N", 0.3341, 0.5017, 0.5914], ["N", 0.5009, 0.8324, 0.5912], ["N", 0.5025, 0.3362, 0.592], ["N", 0.6694, 0.667, 0.5917], ["N", 0.8374, 0.9998, 0.5914], ["N", 0.6689, 0.1626, 0.5919], ["N", 0.835, 0.5001, 0.5916], ["N", 0.0009, 0.834, 0.5921], ["N", 0.003, 0.3368, 0.592], ["Ga", 0.1661, 0.6658, 0.5494], ["Ga", 0.3338, 0.0008, 0.5495], ["Ga", 0.1677, 0.1666, 0.5501], ["Ga", 0.3332, 0.5, 0.5494], ["Ga", 0.5, 0.8335, 0.5493], ["Ga", 0.4998, 0.3335, 0.5498], ["Ga", 0.6672, 0.6664, 0.5496], ["Ga", 0.8344, 0.0004, 0.5495], ["Ga", 0.6672, 0.1656, 0.5497], ["Ga", 0.8341, 0.5003, 0.5496], ["Ga", 0.9998, 0.8338, 0.5498], ["Ga", 0.0005, 0.3343, 0.5499], ["N", 0.0, 0.5, 0.5357], ["N", 0.1667, 0.8333, 0.5357], ["N", 0.0, 0.0, 0.5357], ["N", 0.1667, 0.3333, 0.5357], ["N", 0.3333, 0.6667, 0.5357], ["N", 0.3333, 0.1667, 0.5357], ["N", 0.5, 0.5, 0.5357], ["N", 0.6667, 0.8333, 0.5357], ["N", 0.5, 0.0, 0.5357], ["N", 0.6667, 0.3333, 0.5357], ["N", 0.8333, 0.6667, 0.5357], ["N", 0.8333, 0.1667, 0.5357], ["Ga", 0.0, 0.5, 0.4935], ["Ga", 0.1667, 0.8333, 0.4935], ["Ga", 0.0, 0.0, 0.4935], ["Ga", 0.1667, 0.3333, 0.4935], ["Ga", 0.3333, 0.6667, 0.4935], ["Ga", 0.3333, 0.1667, 0.4935], ["Ga", 0.5, 0.5, 0.4935], ["Ga", 0.6667, 0.8333, 0.4935], ["Ga", 0.5, 0.0, 0.4935], ["Ga", 0.6667, 0.3333, 0.4935], ["Ga", 0.8333, 0.6667, 0.4935], ["Ga", 0.8333, 0.1667, 0.4935], ["N", 0.1667, 0.6667, 0.4797], ["N", 0.3333, 1.0, 0.4797], ["N", 0.1667, 0.1667, 0.4797], ["N", 0.3333, 0.5, 0.4797], ["N", 0.5, 0.8333, 0.4797], ["N", 0.5, 0.3333, 0.4797], ["N", 0.6667, 0.6667, 0.4797], ["N", 0.8333, 1.0, 0.4797], ["N", 0.6667, 0.1667, 0.4797], ["N", 0.8333, 0.5, 0.4797], ["N", 0.0, 0.8333, 0.4797], ["N", 1.0, 0.3333, 0.4797], ["Ga", 0.1667, 0.6667, 0.4374], ["Ga", 0.3333, 1.0, 0.4374], ["Ga", 0.1667, 0.1667, 0.4374], ["Ga", 0.3333, 0.5, 0.4374], ["Ga", 0.5, 0.8333, 0.4374], ["Ga", 0.5, 0.3333, 0.4374], ["Ga", 0.6667, 0.6667, 0.4374], ["Ga", 0.8333, 1.0, 0.4374], ["Ga", 0.6667, 0.1667, 0.4374], ["Ga", 0.8333, 0.5, 0.4374], ["Ga", 0.0, 0.8333, 0.4374], ["Ga", 1.0, 0.3333, 0.4374], ["N", 0.0, 0.5, 0.4236], ["N", 0.1667, 0.8333, 0.4236], ["N", 0.0, 0.0, 0.4236], ["N", 0.1667, 0.3333, 0.4236], ["N", 0.3333, 0.6667, 0.4236], ["N", 0.3333, 0.1667, 0.4236], ["N", 0.5, 0.5, 0.4236], ["N", 0.6667, 0.8333, 0.4236], ["N", 0.5, 0.0, 0.4236], ["N", 0.6667, 0.3333, 0.4236], ["N", 0.8333, 0.6667, 0.4236], ["N", 0.8333, 0.1667, 0.4236], ["Ga", 0.0, 0.5, 0.3814], ["Ga", 0.1667, 0.8333, 0.3814], ["Ga", 0.0, 0.0, 0.3814], ["Ga", 0.1667, 0.3333, 0.3814], ["Ga", 0.3333, 0.6667, 0.3814], ["Ga", 0.3333, 0.1667, 0.3814], ["Ga", 0.5, 0.5, 0.3814], ["Ga", 0.6667, 0.8333, 0.3814], ["Ga", 0.5, 0.0, 0.3814], ["Ga", 0.6667, 0.3333, 0.3814], ["Ga", 0.8333, 0.6667, 0.3814], ["Ga", 0.8333, 0.1667, 0.3814], ["N", 0.1667, 0.6667, 0.3676], ["N", 0.3333, 1.0, 0.3676], ["N", 0.1667, 0.1667, 0.3676], ["N", 0.3333, 0.5, 0.3676], ["N", 0.5, 0.8333, 0.3676], ["N", 0.5, 0.3333, 0.3676], ["N", 0.6667, 0.6667, 0.3676], ["N", 0.8333, 1.0, 0.3676], ["N", 0.6667, 0.1667, 0.3676], ["N", 0.8333, 0.5, 0.3676], ["N", 0.0, 0.8333, 0.3676], ["N", 1.0, 0.3333, 0.3676], ["H", 0.3333, 1.0, 0.3455], ["H", 0.1667, 0.1667, 0.3455], ["H", 0.3333, 0.5, 0.3455], ["H", 0.5, 0.8333, 0.3455], ["H", 0.6667, 0.6667, 0.3455], ["H", 0.6667, 0.1667, 0.3455], ["H", 0.8333, 0.5, 0.3455], ["H", 0.0, 0.8333, 0.3455], ["H", 1.0, 0.3333, 0.3455], ["Ga", 0.003, 0.5014, 0.0003], ["Ga", 0.1584, 0.8267, 0.9994], ["Ga", 0.995, 0.9998, 0.0005], ["Ga", 0.1674, 0.3323, 0.0004], ["Ga", 0.335, 0.6658, 0.0024], ["Ga", 0.3329, 0.1669, 0.001], ["Ga", 0.4994, 0.4998, 0.9994], ["Ga", 0.6641, 0.8372, 0.9992], ["Ga", 0.4952, 0.997, 0.9987], ["Ga", 0.6647, 0.3335, 0.0008], ["Ga", 0.8282, 0.6677, 0.0007], ["Ga", 0.833, 0.1688, 0.0007], ["N", 0.1681, 0.6671, 0.0144], ["N", 0.3274, 0.9957, 0.0126], ["N", 0.1635, 0.1646, 0.0139], ["N", 0.3325, 0.4974, 0.0142], ["N", 0.4997, 0.8357, 0.0146], ["N", 0.4995, 0.3337, 0.0148], ["N", 0.6615, 0.6698, 0.0139], ["N", 0.8295, 0.0011, 0.0145], ["N", 0.6629, 0.1648, 0.0129], ["N", 0.8353, 0.5018, 0.0135], ["N", 0.9962, 0.8335, 0.0137], ["N", 0.0013, 0.3341, 0.014], ["Ga", 0.1669, 0.6669, 0.0562], ["Ga", 0.3326, 0.9991, 0.0554], ["Ga", 0.166, 0.1664, 0.056], ["Ga", 0.3336, 0.4993, 0.0561], ["Ga", 0.5009, 0.8343, 0.0561], ["Ga", 0.5, 0.3339, 0.0562], ["Ga", 0.6653, 0.6674, 0.0558], ["Ga", 0.8324, 0.9997, 0.0561], ["Ga", 0.6658, 0.1659, 0.0556], ["Ga", 0.8338, 0.5004, 0.0558], ["Ga", 0.9996, 0.8335, 0.0559], ["Ga", 0.0005, 0.3335, 0.056], ["N", 0.0, 0.5, 0.0699], ["N", 0.1667, 0.8333, 0.0699], ["N", 0.0, 0.0, 0.0699], ["N", 0.1667, 0.3333, 0.0699], ["N", 0.3333, 0.6667, 0.0699], ["N", 0.3333, 0.1667, 0.0699], ["N", 0.5, 0.5, 0.0699], ["N", 0.6667, 0.8333, 0.0699], ["N", 0.5, 0.0, 0.0699], ["N", 0.6667, 0.3333, 0.0699], ["N", 0.8333, 0.6667, 0.0699], ["N", 0.8333, 0.1667, 0.0699], ["Ga", 0.0, 0.5, 0.1121], ["Ga", 0.1667, 0.8333, 0.1121], ["Ga", 0.0, 0.0, 0.1121], ["Ga", 0.1667, 0.3333, 0.1121], ["Ga", 0.3333, 0.6667, 0.1121], ["Ga", 0.3333, 0.1667, 0.1121], ["Ga", 0.5, 0.5, 0.1121], ["Ga", 0.6667, 0.8333, 0.1121], ["Ga", 0.5, 0.0, 0.1121], ["Ga", 0.6667, 0.3333, 0.1121], ["Ga", 0.8333, 0.6667, 0.1121], ["Ga", 0.8333, 0.1667, 0.1121], ["N", 0.1667, 0.6667, 0.1259], ["N", 0.3333, 1.0, 0.1259], ["N", 0.1667, 0.1667, 0.1259], ["N", 0.3333, 0.5, 0.1259], ["N", 0.5, 0.8333, 0.1259], ["N", 0.5, 0.3333, 0.1259], ["N", 0.6667, 0.6667, 0.1259], ["N", 0.8333, 1.0, 0.1259], ["N", 0.6667, 0.1667, 0.1259], ["N", 0.8333, 0.5, 0.1259], ["N", 0.0, 0.8333, 0.1259], ["N", 1.0, 0.3333, 0.1259], ["Ga", 0.1667, 0.6667, 0.1682], ["Ga", 0.3333, 1.0, 0.1682], ["Ga", 0.1667, 0.1667, 0.1682], ["Ga", 0.3333, 0.5, 0.1682], ["Ga", 0.5, 0.8333, 0.1682], ["Ga", 0.5, 0.3333, 0.1682], ["Ga", 0.6667, 0.6667, 0.1682], ["Ga", 0.8333, 1.0, 0.1682], ["Ga", 0.6667, 0.1667, 0.1682], ["Ga", 0.8333, 0.5, 0.1682], ["Ga", 0.0, 0.8333, 0.1682], ["Ga", 1.0, 0.3333, 0.1682], ["N", 0.0, 0.5, 0.182], ["N", 0.1667, 0.8333, 0.182], ["N", 0.0, 0.0, 0.182], ["N", 0.1667, 0.3333, 0.182], ["N", 0.3333, 0.6667, 0.182], ["N", 0.3333, 0.1667, 0.182], ["N", 0.5, 0.5, 0.182], ["N", 0.6667, 0.8333, 0.182], ["N", 0.5, 0.0, 0.182], ["N", 0.6667, 0.3333, 0.182], ["N", 0.8333, 0.6667, 0.182], ["N", 0.8333, 0.1667, 0.182], ["Ga", 0.0, 0.5, 0.2242], ["Ga", 0.1667, 0.8333, 0.2242], ["Ga", 0.0, 0.0, 0.2242], ["Ga", 0.1667, 0.3333, 0.2242], ["Ga", 0.3333, 0.6667, 0.2242], ["Ga", 0.3333, 0.1667, 0.2242], ["Ga", 0.5, 0.5, 0.2242], ["Ga", 0.6667, 0.8333, 0.2242], ["Ga", 0.5, 0.0, 0.2242], ["Ga", 0.6667, 0.3333, 0.2242], ["Ga", 0.8333, 0.6667, 0.2242], ["Ga", 0.8333, 0.1667, 0.2242], ["N", 0.1667, 0.6667, 0.238], ["N", 0.3333, 1.0, 0.238], ["N", 0.1667, 0.1667, 0.238], ["N", 0.3333, 0.5, 0.238], ["N", 0.5, 0.8333, 0.238], ["N", 0.5, 0.3333, 0.238], ["N", 0.6667, 0.6667, 0.238], ["N", 0.8333, 1.0, 0.238], ["N", 0.6667, 0.1667, 0.238], ["N", 0.8333, 0.5, 0.238], ["N", 0.0, 0.8333, 0.238], ["N", 1.0, 0.3333, 0.238], ["H", 0.3333, 1.0, 0.2601], ["H", 0.1667, 0.1667, 0.2601], ["H", 0.3333, 0.5, 0.2601], ["H", 0.5, 0.8333, 0.2601], ["H", 0.6667, 0.6667, 0.2601], ["H", 0.6667, 0.1667, 0.2601], ["H", 0.8333, 0.5, 0.2601], ["H", 0.0, 0.8333, 0.2601], ["H", 1.0, 0.3333, 0.2601], ["O", 0.7104, 0.6483, 0.9023], ["Ta", 0.0412, 0.4407, 0.8674], ["O", 0.4889, 0.5313, 0.6442], ["O", 0.7385, 0.2864, 0.7407], ["O", 0.8936, 0.943, 0.9056], ["O", 0.1719, 0.4489, 0.7818], ["O", 0.6622, 0.3477, 0.9614], ["O", 0.9453, 0.7362, 0.7041], ["O", 0.6693, 0.3033, 0.6429], ["O", 0.5126, 0.3986, 0.9122], ["O", 0.2404, 0.9371, 0.8463], ["Ta", 0.0578, 0.7484, 0.7349], ["O", 0.0004, 0.3726, 0.8257], ["O", 0.0363, 0.4987, 0.9609], ["O", 0.4444, 0.7897, 0.6931], ["Ta", 0.2958, 0.1095, 0.713], ["O", 0.1798, 0.8214, 0.6431], ["O", 0.1761, 0.1548, 0.6962], ["O", 0.9947, 0.5193, 0.6464], ["Ta", 0.013, 0.2644, 0.7907], ["O", 0.5163, 0.7348, 0.9078], ["O", 0.3447, 0.6894, 0.6454], ["O", 0.669, 0.7463, 0.7532], ["Ta", 0.0635, 0.6491, 0.9301], ["O", 0.7918, 0.466, 0.6941], ["O", 0.0681, 0.1368, 0.8027], ["Ta", 0.2988, 0.8157, 0.6706], ["Ta", 0.8015, 0.1776, 0.7209], ["O", 0.6578, 0.135, 0.848], ["O", 0.4944, 0.4781, 0.9599], ["Ta", 0.5144, 0.6879, 0.6636], ["O", 0.4698, 0.866, 0.8558], ["Ta", 0.7819, 0.2988, 0.8256], ["Ta", 0.8706, 0.6706, 0.8069], ["O", 0.6852, 0.6447, 0.8038], ["Ta", 0.443, 0.8129, 0.9367], ["O", 0.8592, 0.1851, 0.9608], ["O", 0.9271, 0.6909, 0.7647], ["O", 0.1194, 0.3288, 0.8714], ["Ta", 0.0553, 0.1355, 0.8824], ["O", 0.4711, 0.9653, 0.9593], ["Ta", 0.5423, 0.5724, 0.7695], ["O", 0.6748, 0.0038, 0.9075], ["Ta", 0.6844, 0.9972, 0.8673], ["O", 0.4006, 0.5732, 0.7463], ["O", 0.0611, 0.48, 0.9089], ["Ta", 0.1481, 0.0385, 0.8263], ["O", 0.8505, 0.383, 0.8645], ["O", 0.618, 0.2804, 0.8044], ["O", 0.4797, 0.9839, 0.6458], ["Ga", 0.658, 0.3738, 0.722], ["O", 0.2673, 0.7578, 0.9193], ["O", 0.1403, 0.6979, 0.6937], ["O", 0.6646, 0.8797, 0.9591], ["O", 0.597, 0.4433, 0.7526], ["Ta", 0.5338, 0.1647, 0.6652], ["Ta", 0.4992, 0.566, 0.8956], ["O", 0.8532, 0.6823, 0.8487], ["O", 0.198, 0.1742, 0.911], ["Ta", 0.0346, 0.1783, 0.6645], ["O", 0.9536, 0.9943, 0.9619], ["O", 0.0252, 0.855, 0.809], ["O", 0.3171, 0.1133, 0.8037], ["O", 0.3488, 0.9904, 0.6911], ["O", 0.8138, 0.1852, 0.8001], ["O", 0.6569, 0.8293, 0.6439], ["Ta", 0.8322, 0.0177, 0.9383], ["O", 0.1562, 0.6556, 0.7499], ["O", 0.432, 0.4044, 0.7959], ["O", 0.8771, 0.1055, 0.8629], ["Ta", 0.6873, 0.4954, 0.9389], ["O", 0.7762, 0.6497, 0.9628], ["O", 0.023, 0.7605, 0.9009], ["O", 0.8425, 0.6602, 0.6454], ["O", 0.1624, 0.6341, 0.8594], ["Ga", 0.5748, 0.6908, 0.83], ["O", 0.3714, 0.1951, 0.7486], ["O", 0.3707, 0.6742, 0.9632], ["O", 0.9705, 0.1924, 0.9157], ["Ta", 0.8864, 0.7832, 0.8835], ["O", 0.9581, 0.2287, 0.6975], ["Ta", 0.3258, 0.3147, 0.9366], ["O", 0.0057, 0.954, 0.8601], ["O", 0.6955, 0.8384, 0.8517], ["O", 0.6715, 0.1521, 0.6907], ["O", 0.384, 0.1695, 0.6451], ["O", 0.7065, 0.9812, 0.7266], ["Ta", 0.5604, 0.7966, 0.7279], ["O", 0.173, 0.3287, 0.6451], ["O", 0.4772, 0.5534, 0.8562], ["O", 0.1747, 0.9401, 0.7356], ["Ta", 0.2912, 0.6426, 0.7728], ["O", 0.0949, 0.7616, 0.9619], ["O", 0.2073, 0.1784, 0.854], ["Ta", 0.4625, 0.264, 0.785], ["O", 0.3306, 0.1879, 0.9621], ["O", 0.3225, 0.4627, 0.9115], ["Ga", 0.0273, 0.3452, 0.9406], ["O", 0.1788, 0.3348, 0.9594], ["O", 0.8606, 0.5291, 0.9243], ["Ta", 0.2923, 0.8055, 0.8428], ["O", 0.8853, 0.1665, 0.6435], ["O", 0.0192, 0.0194, 0.6461], ["O", 0.9453, 0.2192, 0.7535], ["O", 0.5884, 0.6774, 0.6993], ["O", 0.4961, 0.2559, 0.6997], ["O", 0.4623, 0.6592, 0.7981], ["Ta", 0.9298, 0.6067, 0.672], ["O", 0.2761, 0.749, 0.8044], ["O", 0.8642, 0.5017, 0.8105], ["O", 0.4384, 0.8147, 0.7533]]}, "definitions": "The barrier for holes is the channel's valence edge less the insulator's, and that for electrons is the insulator's conduction edge less the channel's. By our own rule, the glass's valence edge passes over one filled level for every 20 anions, which in oxides usually puts it 0.2 to 0.7 eV under the highest, and with nitrogen can put it further. Its conduction edge passes over up to as many empty levels that are spread over fewer than ten atoms.", "run_times": ["r²SCAN and HSE06 on the channel's crystal (4 atoms): 11 s on 16 vCPUs (Intel Xeon).", "melt, quench and vibrations of the glass with PET-MAD, 6 runs (102 atoms): 1,835 to 2,426 s each on 4 vCPUs (AMD EPYC).", "r²SCAN relaxation of the glass in the DFT code, 6 runs (102 atoms): 229 to 603 s each on 16 vCPUs (AMD EPYC).", "levels of the glass in the DFT code, once with HSE06 and twice with dielectric-dependent PBE0, 6 runs (102 atoms): 253 to 460 s each on 16 vCPUs (AMD EPYC, Intel Xeon).", "melt and quench of the insulator on the channel with PET-MAD, 10 runs (279 atoms): 1,104 to 1,583 s each on 16 vCPUs (AMD EPYC).", "r²SCAN relaxation of the stack in the DFT code, 10 runs (369 atoms): 309 to 1,101 s each on 16 vCPUs (AMD EPYC, Intel Xeon)."]}